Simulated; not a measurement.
{"formula": "CoPd4Pt", "space_group": "C2/m", "property": "magnetic moments under pressure", "method": {"name": "r²SCAN, from cells of slightly less and more volume with the shape and atoms relaxed, at 0 K", "program": "dft", "known_error": "In our tests of r²SCAN on three strongly magnetic metals, the net moment's fall with pressure was within 12% of the measured one in two of them, but three times too small in YFe₂, and in 29 crystals whose d ln m/d ln V was 1 or more, another meta-GGA found no magnetic order in half, and typically differed by a factor of two in the rest."}, "notes": ["The values leave out spin–orbit coupling.", "The remaining notes are on the crystal's structure and ground state.", "r²SCAN puts the magnetic metals Cr, Fe and Co too low in energy beside many of their compounds, so one that has been made can seem unstable, most of all where that element is among its competing phases.", "r²SCAN can give a metal moments that are too large, or that the real one lacks, and can choose the wrong order."], "values": {"log_moment_slope_with_log_volume": 0.09, "hydrostatic_bulk_modulus_GPa": 192}, "structure": {"cell": {"a": 4.745, "b": 8.248, "c": 4.726, "beta": 109.25}, "sites": [["Co", "2a", 0, 0, 0], ["Pd", "4g", 0, 0.3348, 0], ["Pd", "4h", 0, 0.1646, 0.5], ["Pt", "2d", 0, 0.5, 0.5]], "relaxed_in": "r²SCAN", "starting_structure": "a calculated one from the Alexandria database"}, "ground_state": {"method": "r²SCAN", "program": "dft", "energy_above_hull_meV_per_atom": 23, "magnetic_order": "ferromagnetic"}, "notes_on_the_results": {"notes": ["With 2% less and more volume (steps of 0.02 in ln V), and the shape and atoms relaxed, in the same magnetic order, the pressure changes by +4.04 and −3.63 GPa, which is a bulk modulus of 192 GPa. Each 1% of volume changes a by 0.31%, b by 0.37% and c by 0.31%, and the angles too.", "The integral of the spin density's size, which is 0.71 μB per atom, changes by −0.16% when squeezed and by +0.20% when stretched, so d ln m/d ln V is 0.09. The net moment changes by −0.009 and +0.010 μB per formula unit."]}, "run_times": {"this_property": ["r²SCAN relaxation in a fixed cell, 7 runs (6 atoms, 972 k-points, spin-polarised): from 19 s (1 step) to 65 s (3 steps) on 16 vCPUs, summing to 5.4 min."]}}